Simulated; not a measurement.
{"formula": "RbWSbO6", "space_group": "Ima2", "property": "relaxed structure and formation energy", "method": {"name": "r²SCAN", "program": "our DFT code", "known_error": "On oxides and halides in our tests, it missed measured formation enthalpies by 0.07 eV per atom and volumes by 1% on average. Its competing phases and elements may have used any of our builds. Put on one zero, their energies agreed within 0.13 meV per atom in nine of ten, but about one magnetic run in fifty ended in another state."}, "notes": ["The values with spin–orbit coupling rest on a further run, with no atom moved. All the others leave it out. In our tests on six compounds, our DFT code and VASP differed by 0.01 eV per atom on average in the coupling's effect on the formation energy.", "The hull is built from a list of measured and predicted phases of these elements, in the same method. Most of those were relaxed by a learned potential and then loosely by DFT, which in a few left the potential's cell as it was.", "In our tests the cohesive energies of 22 transition metals missed by 0.4 eV per atom on average, and a compound carries its elements' errors in proportion.", "A label such as O1 counts that element's sites, in the structure's order.", "The formation energy is relative to bcc Rb, bcc W, rhombohedral Sb and O₂ molecules.", "The relaxed crystal is itself among the listed phases, one from the Materials Project.", "In a wide-gap oxide of Ti, V, Nb, Ta, Mo or W, the gap in r²SCAN is typically 0 to 15% below the measured edge of absorption, by our tests."], "structure": {"cell": {"a": 7.186, "b": 10.182, "c": 7.456}, "sites": [["Rb", "4b", 0.25, 0.1349, 0], ["W", "4b", 0.25, 0.7401, 0.2355], ["Sb", "4a", 0, 0, 0.4554], ["O", "4b", 0.25, 0.0757, 0.4519], ["O", "4b", 0.25, 0.6835, 0.4611], ["O", "8c", 0.0634, 0.6273, 0.146], ["O", "8c", 0.0636, 0.6292, 0.7671]], "relaxed_in": "r²SCAN", "before_relaxation": {"source": "a calculated one from the Materials Project", "space_group": "Ima2", "cell": {"a": 7.304, "b": 10.485, "c": 7.417}, "sites": [["Rb", "4b", 0.25, 0.1421, 0], ["W", "4b", 0.25, 0.7494, 0.2172], ["Sb", "4a", 0, 0, 0.4661], ["O", "4b", 0.25, 0.0744, 0.4631], ["O", "4b", 0.25, 0.691, 0.4655], ["O", "8c", 0.0602, 0.6279, 0.1573], ["O", "8c", 0.0612, 0.6269, 0.7729]]}}, "values": {"formation_energy_eV_per_atom": -2.085, "energy_above_hull_meV_per_atom": 0, "cohesive_energy_eV_per_atom": 5.23, "band_gap_eV": 3.39, "gap_is_direct": false, "least_direct_gap_eV": 3.59, "density_g_per_cm3": 5.93, "volume_Å3_per_atom": 15.15, "magnetic_order": "none", "formation_energy_with_spin_orbit_eV_per_atom": -2.075, "band_gap_with_spin_orbit_eV": 3.38, "least_direct_gap_with_spin_orbit_eV": 3.47, "dimensions_of_bonding": 3, "is_polar": true, "nearest_neighbours_Å": {"W–O": 1.78, "Sb–O": 1.96, "Rb–O": 2.97}, "neighbours": {"Rb": "15 O at 2.97 to 3.72 Å [2 more O at 3.99 Å]", "W": "6 O (5 at 1.78 to 1.90 and 1 at 2.19 Å) [WO₆ octahedron, uneven bonds, angles 82 to 98°]", "Sb": "6 O (2 at 1.96 and 4 at 1.98 Å) [SbO₆ octahedron, angles 87 to 93°]", "O1": "2 Sb at 1.96 Å (134° apart) and 2 Rb at 2.97 and 3.42 Å", "O2": "2 W at 1.78 and 2.19 Å (140° apart) and 3 Rb (1 at 3.25 and 2 at 3.64 Å)", "O3": "1 W at 1.89 Å, 1 Sb at 1.98 Å (W–O–Sb 145°) and 2 Rb at 3.47 and 3.48 Å", "O4": "1 W at 1.90 Å, 1 Sb at 1.98 Å (W–O–Sb 136°) and 1 Rb at 3.01 Å"}, "shortest_distances_of_other_pairs_Å": {"Sb–Sb": 3.59, "W–Sb": 3.59, "W–W": 3.73}, "lowest_mixture_of_other_formulas": [{"formula": "Rb2W4O13", "space_group": "P1", "share_of_atoms": 0.528, "formation_energy_eV_per_atom": -2.375, "structure_is_by_analogy": true}, {"formula": "Rb2Sb4O11", "space_group": "C2/m", "share_of_atoms": 0.472, "formation_energy_eV_per_atom": -1.681, "structure_is_from": "the Materials Project"}], "energy_above_that_mixture_meV_per_atom": -38}, "notes_on_the_results": {"notes": ["DFT reaches this structure both by itself and after a learned potential has taken the relaxation's first steps. No distortion of lower symmetry was looked for, except any that an order of spins or orbitals brings, so the crystal may be unstable against one.", "Through its 6 O, W shares corners with 2 W (W–O–W 140°) and 4 Sb. Through its 6 O, Sb shares corners with 4 W and 2 Sb (Sb–O–Sb 134°). That count leaves out Rb.", "Another structure of this formula, one from the Materials Project in space group Imma, lies 7 meV per atom above the crystal.", "No moments survive from a start with parallel spins.", "The band gap is indirect, from a point near k = (0.58, 0, 0) to Γ. The least direct gap lies at a point near k = (0.45, 0, 0). Here k is in the reciprocal axes of the conventional cell."]}, "run_times": {"relaxation_and_ground_state": ["The learned potential PET-MAD, first guess at the structure, which DFT may not use (18 atoms): 13 s on 4 vCPUs (AMD EPYC).", "Our DFT code, r²SCAN single point, 4 runs (18 atoms): from 16 s (3×3×3 k-mesh) to 51 s (144 k-points) on 4 vCPUs (Intel Xeon), summing to 2.4 min.", "Our DFT code, r²SCAN relaxation (18 atoms, 45 k-points, 8 steps): 16 s on 16 vCPUs (Intel Xeon).", "Our DFT code, r²SCAN relaxation (18 atoms, 3×3×3 k-mesh, 8 steps): 47 s on 4 vCPUs (Intel Xeon).", "Our DFT code, r²SCAN single point with band energies (18 atoms, 45 k-points, bands at 55 k-points): 14 s on 16 vCPUs (Intel Xeon).", "Our DFT code, r²SCAN single point with band energies (18 atoms, 45 k-points, bands at 18 k-points): 36 s on 4 vCPUs (Intel Xeon).", "Our DFT code, r²SCAN+SOC single point with band energies (18 atoms, 3×3×3 k-mesh, bands at 12 k-points): 21 s on 16 vCPUs (Intel Xeon).", "Together these used 30 vCPU-minutes."]}}